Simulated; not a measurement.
{"formula": "HfHSeBr", "space_group": "R3m", "property": "relaxed structure and formation energy", "method": {"name": "r²SCAN+rVV10", "program": "dft", "known_error": "On layered crystals in our tests, it missed measured formation enthalpies by 0.08 eV per atom and volumes by 1.9% on average. Its competing phases and elements may have used any of our builds. Put on one zero, their energies agreed within 0.13 meV per atom in nine of ten, but about one magnetic run in fifty ended in another state."}, "notes": ["A learned potential took the relaxation's first steps, and DFT finished it. No distortion of lower symmetry was looked for, except any that an order of spins or orbitals brings, so the crystal may be unstable against one.", "The values with spin–orbit coupling rest on a further run, with no atom moved. All the others leave it out.", "The hull is built from a list of measured and predicted phases of these elements, in the same method. Most of those were relaxed by a learned potential and then loosely by DFT, which in a few left the potential's cell as it was.", "In our tests the cohesive energies of 22 transition metals missed by 0.4 eV per atom on average, and a compound carries its elements' errors in proportion.", "The formation energy leaves out zero-point energy, which matters with so much hydrogen.", "Our list of phases has no other structure of this formula, so none was compared.", "The gap in r²SCAN+rVV10 is typically 20 to 30% too narrow, by our tests.", "With spin–orbit coupling a gap in r²SCAN+rVV10 is usually too narrow, so it needn't be nearer the real one than the gap without."], "structure": {"cell": {"a": 3.561, "c": 20.461}, "sites": [["Hf", "3a", 0, 0, 0], ["H", "3a", 0, 0, 0.3385], ["Se", "3a", 0, 0, 0.5835], ["Br", "3a", 0, 0, 0.7606]], "relaxed_in": "r²SCAN+rVV10", "before_relaxation": {"source": "a calculated one from the Alexandria database", "space_group": "R3m", "cell": {"a": 3.579, "c": 21.703}, "sites": [["Hf", "3a", 0, 0, 0], ["H", "3a", 0, 0, 0.338], ["Se", "3a", 0, 0, 0.5877], ["Br", "3a", 0, 0, 0.7557]]}}, "values": {"formation_energy_eV_per_atom": -1.272, "energy_above_hull_meV_per_atom": 0, "cohesive_energy_eV_per_atom": 4.57, "band_gap_eV": 2.22, "gap_is_direct": false, "least_direct_gap_eV": 2.51, "density_g_per_cm3": 7.5, "volume_Å3_per_atom": 18.73, "magnetic_order": "none", "formation_energy_with_spin_orbit_eV_per_atom": -1.267, "band_gap_with_spin_orbit_eV": 2.03, "least_direct_gap_with_spin_orbit_eV": 2.34, "dimensions_of_bonding": 2, "is_polar": true, "nearest_neighbours_Å": {"Hf–H": 2.06, "Hf–Se": 2.67, "H–Br": 2.74}, "neighbours": {"Hf": "3 H at 2.06 Å, 3 Se at 2.67 Å and 3 Br at 2.81 Å", "H": "3 Hf at 2.06 Å", "Se": "3 Hf at 2.67 Å", "Br": "3 H at 2.74 Å and 3 Hf at 2.81 Å"}, "shortest_distances_of_other_pairs_Å": {"Hf–Hf": 3.56}, "lowest_mixture_of_other_formulas": [{"formula": "HfH2Se", "space_group": "R3m", "share_of_atoms": 0.5, "formation_energy_eV_per_atom": -0.899, "structure_is_from": "OQMD"}, {"formula": "HfBr4", "space_group": "P2/c", "share_of_atoms": 0.312, "formation_energy_eV_per_atom": -1.57, "structure_is_by_analogy": true}, {"formula": "HfSe2", "space_group": "P-3m1", "share_of_atoms": 0.188, "formation_energy_eV_per_atom": -1.545, "structure_is_from": "the Materials Project"}], "energy_above_that_mixture_meV_per_atom": -42}, "notes_on_the_results": {"notes": ["Through its 3 H, 3 Se and 3 Br, Hf shares faces with 6 Hf.", "The strongest bonds, judged by their lengths, form layers, and the shortest contact between those is Se–Br at 3.80 Å.", "The formation energy is relative to hcp Hf, H₂ molecules, trigonal Se and solid Br₂.", "No moments survive from a start with parallel spins.", "The band gap is indirect, from a point near k = (0.05, 0.05, 1.5) to a point near k = (0.19, 0, 0.06). The least direct gap lies at a point near k = (0.14, 0, 0.32). Here k is in the reciprocal axes of the conventional cell."]}, "run_times": {"relaxation_and_ground_state": ["The learned potential PET-MAD, first guess at the structure, which DFT may not use (4 atoms): 14 s on 4 vCPUs (AMD EPYC).", "r²SCAN+rVV10 single point, 2 runs (4 atoms): 8 s (100 k-points) and 10 s (196 k-points, spin-polarised) on 4 vCPUs (Intel Xeon).", "r²SCAN+rVV10 relaxation, 2 runs (4 atoms): 10 s (578 k-points, 4 steps) and 18 s (196 k-points, 7 steps) on 4 vCPUs (Intel Xeon).", "r²SCAN+rVV10 single point with band energies, 4 runs (4 atoms, 196 k-points): from 8 s (bands at 12 k-points) to 12 s (bands at 96 k-points) on 4 vCPUs (Intel Xeon), summing to 40 s.", "r²SCAN+rVV10+SOC single point with band energies (4 atoms, 100 k-points, bands at 11 k-points): 12 s on 4 vCPUs (Intel Xeon).", "r²SCAN+rVV10+SOC single point with band energies (4 atoms, 100 k-points, with a search for the band edges over many further k-points): 9 s on 16 vCPUs (Intel Xeon).", "Together these used 9.9 vCPU-minutes."]}}